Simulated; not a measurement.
{"formula": "C16H14N4O", "space_group": "P2_1", "property": "band gap", "method": {"name": "HSE06, without phonons or spin–orbit coupling, but for the values that name the coupling", "program": "dft", "known_error": "In our tests on crystals of molecules or rare-gas atoms, HSE06's gap was 2 to 4.6 eV narrower than our G₀W₀'s and 3.8 narrower than one measured band gap, though 0.3 above one edge of absorption."}, "notes": ["Coordinates of k are in the reciprocal axes of the conventional cell."], "structure": {"cell": {"a": 9.132, "b": 7.475, "c": 9.751, "beta": 95.36}, "sites": [["C", "2a", 0.0458, 0, 0.4648], ["C", "2a", 0.0771, 0.1585, 0.8802], ["C", "2a", 0.1048, 0.0922, 0.3609], ["C", "2a", 0.1132, 0.2665, 0.9949], ["C", "2a", 0.1369, 0.929, 0.7085], ["C", "2a", 0.1743, 0.7461, 0.132], ["C", "2a", 0.1825, 0.0424, 0.8331], ["C", "2a", 0.2342, 0.1702, 0.4241], ["C", "2a", 0.2546, 0.2587, 0.0618], ["C", "2a", 0.3107, 0.7087, 0.2144], ["C", "2a", 0.3125, 0.5135, 0.7573], ["C", "2a", 0.3172, 0.7263, 0.6012], ["C", "2a", 0.3215, 0.034, 0.9033], ["C", "2a", 0.3588, 0.1422, 0.0174], ["C", "2a", 0.3744, 0.56, 0.6357], ["C", "2a", 0.4266, 0.6776, 0.2793], ["H", "2a", 0.0529, 0.4204, 0.5342], ["H", "2a", 0.0238, 0.8839, 0.7132], ["H", "2a", 0.0331, 0.3574, 0.0312], ["H", "2a", 0.0584, 0.1025, 0.2555], ["H", "2a", 0.1536, 0.8905, 0.1295], ["H", "2a", 0.1799, 0.6995, 0.0258], ["H", "2a", 0.2828, 0.3465, 0.1489], ["H", "2a", 0.3131, 0.2549, 0.3794], ["H", "2a", 0.3285, 0.3932, 0.8181], ["H", "2a", 0.3304, 0.8121, 0.5145], ["H", "2a", 0.4017, 0.9416, 0.8686], ["H", "2a", 0.4498, 0.4838, 0.5805], ["H", "2a", 0.4683, 0.1348, 0.0705], ["H", "2a", 0.4679, 0.1538, 0.665], ["O", "2a", 0.0571, 0.6549, 0.1926], ["N", "2a", 0.1376, 0.0269, 0.5806], ["N", "2a", 0.2233, 0.6415, 0.7961], ["N", "2a", 0.2285, 0.7701, 0.6999], ["N", "2a", 0.2546, 0.1294, 0.5572]], "relaxed_in": "r²SCAN+rVV10", "starting_structure": "a measured one from the Crystallography Open Database"}, "values": {"band_gap_eV": 4.95, "gap_type": "indirect, but nearly direct", "valence_top_at": "zone-boundary point k = (0, 0, 0.5)", "conduction_bottom_at": "zone-boundary point k = (0.5, 0, 0)", "least_direct_gap_eV": 4.97, "least_direct_gap_at": "zone-boundary point k = (0.5, 0, 0)", "band_gap_with_spin_orbit_eV": 4.95}, "ground_state": {"method": "r²SCAN+rVV10", "program": "dft", "energy_above_hull_meV_per_atom": 327, "band_gap_eV": 4.1, "magnetic_order": "none"}, "notes_on_the_results": {"notes": ["Spin–orbit coupling doesn't change the gap in r²SCAN on this structure, and so is taken not to change HSE06's."]}, "run_times": {"this_property": ["HSE06 single point with band energies (70 atoms, 12 k-points, bands at 6 k-points): 26 s on 32 vCPUs (AMD EPYC).", "r²SCAN single point, 2 runs (70 atoms): 8 s (18 k-points) and 28 s (75 k-points) on 16 vCPUs.", "r²SCAN single point with band energies, 3 runs (70 atoms, 18 k-points): from 24 s (bands at 70 k-points) to 31 s (bands at 22 k-points) on 16 vCPUs, summing to 82 s.", "r²SCAN+SOC single point with band energies (70 atoms, 18 k-points, with a search for the band edges over many further k-points): 1.9 min on 16 vCPUs (AMD EPYC).", "Together these used 77 vCPU-minutes.", "Of these, the runs added for a study of the band edges with spin–orbit coupling (methods run: r²SCAN, r²SCAN+SOC) used 63 vCPU-minutes.", "A calculation may also rest on runs that weren't added for it."]}}